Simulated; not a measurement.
{"formula": "C14H12Ag2N8S2", "space_group": "Aea2", "property": "self-trapping of a carrier as a small polaron", "of": {"carrier": "hole"}, "method": {"name": "r²SCAN+rVV10 supercell at one k-point, searched from several distortions in PBEsol, with the carrier's self-interaction avoided by taking its energy from an orbital of the distorted, neutral cell and its forces from a run with a twentieth of it", "program": "VASP 6.6.1, with our DFT code for the permittivities", "known_error": "In 34 cases in oxides and halides, of which only three were free holes, it agreed with measurement on whether a carrier traps itself."}, "notes": ["A starting distortion around a single atom was calculated for Ag, S and N, and for no other element.", "Only a few of the crystal's bonds and sites were distorted, so a trap elsewhere isn't ruled out.", "The remaining notes are on the crystal's structure and ground state.", "r²SCAN+rVV10 puts Cu's and Ag's filled d levels too high, so such a compound's gap is typically 0.6 to 1.1 eV too narrow, and can close."], "structure": {"cell": {"a": 12.312, "b": 21.128, "c": 6.595}, "sites": [["Ag", "8b", 0.2194, 0.2375, -0.0183], ["C", "8b", 0.0303, 0.2167, 0.3424], ["C", "8b", 0.0992, 0.4238, 0.6109], ["C", "8b", 0.1241, 0.3623, 0.553], ["C", "8b", 0.1347, 0.496, 0.1491], ["C", "8b", 0.1598, 0.059, 0.7381], ["C", "8b", 0.1953, 0.3853, 0.078], ["C", "8b", 0.2208, 0.4485, 0.1238], ["N", "8b", 0.0396, 0.4782, 0.0889], ["N", "8b", 0.0504, 0.2548, 0.8632], ["N", "8b", 0.1759, 0.4669, 0.6461], ["N", "8b", 0.2277, 0.3428, 0.5415], ["H", "8b", 0.0153, 0.4383, 0.631], ["H", "8b", 0.0614, 0.3282, 0.5173], ["H", "8b", 0.1096, 0.0952, 0.6666], ["H", "8b", 0.1115, 0.3696, 0.0712], ["H", "8b", 0.1421, 0.059, 0.9008], ["H", "8b", 0.2457, 0.0695, 0.7204], ["S", "8b", 0.1403, 0.1741, 0.3028]], "relaxed_in": "r²SCAN+rVV10", "starting_structure": "a measured one from the Crystallography Open Database"}, "values": {"trapping_energy_eV": 0.0}, "ground_state": {"method": "r²SCAN+rVV10", "program": "our DFT code", "energy_above_hull_meV_per_atom": 279, "magnetic_order": "none"}, "notes_on_the_results": {"notes": ["The supercell has 152 atoms, and its images lie 11.1 Å apart. In that cell, at one mean-value k-point, away from Γ, VASP relaxed six starting distortions with PBEsol, in which none bound the hole, and then the likeliest of them with r²SCAN+rVV10. In r²SCAN+rVV10, at that k-point, the undistorted cell's highest filled orbital is 47% on Ag, 36% on S and 16% on N, counting only what lies within spheres about the atoms.", "No self-trapped hole was found. From the likeliest starting structure it spread too far to count as localised in both functionals, even when the forces that it exerts on the atoms were artificially increased. So the trapping energy is given as 0. A large polaron, wider than the cell, isn't ruled out.", "The remaining notes are on the crystal's structure and ground state.", "Its volume ends 8% smaller and its cell's c ends 6% shorter than in the measured structure from which it began."]}, "run_times": {"this_property": ["Our DFT code, r²SCAN single point, 2 runs (76 atoms): 12 s (12 k-points) and 24 s (48 k-points) on 16 vCPUs (AMD EPYC).", "Our DFT code, r²SCAN single point with band energies, 2 runs (76 atoms, 12 k-points): 19 s (bands at 9 k-points) and 30 s (bands at 35 k-points) on 16 vCPUs (AMD EPYC).", "Our DFT code, r²SCAN DFPT Γ-point phonons, permittivity and Born charges with their ground state (76 atoms, 24 k-points, further k-points of its own for the field's response): 14 min on 16 vCPUs (Intel Xeon).", "pydefect, finite-size charge corrections: 3 s on 4 vCPUs (Intel Xeon)."]}}